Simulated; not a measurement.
{"formula": "LiSm2OsO6", "space_group": "P2_1/c", "property": "surface energy and band edges", "of": {"face": "(0 1 1)", "termination": "half a plane of Li, with O at 0.71 Å beneath it as cut"}, "method": {"name": "r²SCAN on a slab, with HSE06 for the band edges that are marked so", "program": "our DFT code", "known_error": "Magnets with a gap are untested, and on ten faces of other crystals ionisation energies were on average 0.8 eV too low in r²SCAN and 0.4 eV off in HSE06, and up to 1.7 and 1.1 too low."}, "notes": ["The slab was started in the crystal's magnetic order, and no other was tried at the face.", "The band edges are the crystal's own, and leave out the face's states in the gap.", "The moments are sizes, for each element's outermost atoms, however deep those lie. Each is within a sphere whose radius is about 0.4 of its atom's shortest bond, so a change in that bond at the face changes the value by that alone.", "The cut leaves half of one plane on each side, and a face that ends in a whole plane can have very different values.", "The cut breaks 15.6 Sm–O (2.35 to 2.70 Å) and 11.7 Li–O (2.05 to 2.15 Å) bonds per nm², for the two new faces together.", "The slab's atoms weren't shaken in DFT, so any distortion that orders the orbitals at the face may have been missed. In our tests with a U on six faces whose ions have a choice of orbitals, shaking lowered two surface energies, by 12 and 23%.", "The band edges leave out the 4f levels of Sm, which may really lie in the gap and set the ionisation energy or the affinity.", "The slab is bare and stoichiometric. A learned potential (PET-OMat) chose its cut and starting positions, from which r²SCAN relaxed it, with its middle held. A reconstruction may have been missed.", "The remaining notes are on the crystal's structure and ground state.", "Sm is calculated as trivalent, with its 4f electrons held in the core, so their moment and levels are left out. Its PAW file is pslibrary's, regenerated with an added f projector that was set by agreement with VASP.", "Sm's empty 4f level may really lie below the conduction band, and narrow the gap.", "A non-collinear magnetic order, of which none was calculated, may be lower.", "With spin–orbit coupling a gap in r²SCAN is usually too narrow, so it needn't be nearer the real one than the gap without.", "The ground state's values with spin–orbit coupling are our DFT code's without it, plus the changes that VASP finds in r²SCAN, since our DFT code can't add it with our PAW files that hold 4f electrons in the core.", "The magnetic orders were compared without spin–orbit coupling, which is strong on Os, and can change which is lowest.", "r²SCAN can choose the wrong magnetic order, or give one to a crystal that really has none."], "caution": "Some of these results are doubtful; see the notes after them.", "structure": {"cell": {"a": 5.367, "b": 5.762, "c": 9.295, "beta": 124.53}, "sites": [["Li", "2a", 0, 0, 0], ["Sm", "4e", 0.2301, 0.0739, 0.7487], ["Os", "2d", 0.5, 0, 0.5], ["O", "4e", 0.1505, 0.1835, 0.4499], ["O", "4e", 0.2669, 0.7097, 0.4442], ["O", "4e", 0.3598, 0.0347, 0.2552]], "relaxed_in": "r²SCAN", "starting_structure": "a calculated one from the Materials Project", "slab": {"atoms": 200, "thickness_A": 23.0, "surface_cell": {"a": 10.73, "b": 10.94, "gamma": 118.8}}}, "values": {"surface_energy_J_per_m2": 1.17, "ionisation_energy_eV": 3.85, "electron_affinity_eV": 2.64, "ionisation_energy_hse06_eV": 4.69, "electron_affinity_hse06_eV": 2.27, "gap_at_face_eV": 1.09, "filled_surface_states_above_valence_top_eV": 0.12, "tensile_surface_stress_averaged_over_directions_N_per_m": -0.2, "outer_atoms_move_out_from_slab_middle_A": {"Li": {"least": -0.62, "greatest": -0.42}}, "moment_within_spheres_of_topmost_atoms_μB": {"Os": 1.27}, "their_moment_within_spheres_in_the_crystal_μB": {"Os": 1.34}}, "ground_state": {"method": "r²SCAN", "program": "our DFT code", "energy_above_hull_meV_per_atom": 0, "magnetic_order_without_4f_moments": "antiferromagnetic"}, "notes_on_the_results": {"notes": ["Those differ slightly, which adds to the error of any difference between the runs, and can by itself fail a check.", "The values leave out spin–orbit coupling, which takes the crystal's gap from 1.21 to 1.08 eV, and can move both band edges.", "The remaining notes are on the crystal's structure and ground state.", "The ground state's band edges weren't searched for again with spin–orbit coupling, so its gap with that may be too wide.", "Without a U, the gap in r²SCAN of a compound with moments on an open d shell can be several times too narrow."]}, "run_times": {"this_property": ["The learned potential PET-OMat, first guess at the structure, which DFT may not use (40 atoms): 9 s on 4 vCPUs (Intel Xeon).", "The learned potential PET-OMat, screening and relaxations of candidate slabs, 4 runs: from 2.2 min (at most 96 atoms, 1 face) to 9.8 min (at most 200 atoms, 9 faces) on 16 vCPUs, summing to 21 min.", "Our DFT code, r²SCAN single point, 16 runs (spin-polarised): from 21 s (40 atoms, 24 k-points) to 9.8 min (200 atoms, 4 k-points, cell with vacuum) on 16 vCPUs (AMD EPYC), summing to 41 min.", "Our DFT code, r²SCAN single point, 2 runs (spin-polarised, cell with vacuum): 15 min (120 atoms, 49 k-points) and 36 min (200 atoms, 30 k-points) on 32 vCPUs.", "Our DFT code, r²SCAN relaxation in a fixed cell, 6 runs (spin-polarised, cell with vacuum): from 97 s (80 atoms, 9 k-points, 6 steps) to 5.3 min (200 atoms, 4 k-points, 5 steps) on 16 vCPUs (AMD EPYC), summing to 21 min.", "Our DFT code, r²SCAN single point with band energies, 4 runs (spin-polarised): from 17 s (40 atoms, 16 k-points, bands at 1 k-point) to 10 min (200 atoms, 4 k-points, bands at 14 k-points, cell with vacuum) on 16 vCPUs (AMD EPYC), summing to 23 min.", "Our DFT code, HSE06 single point with band energies (40 atoms, 16 k-points, bands at 1 k-point, spin-polarised): 6.8 min on 32 vCPUs (AMD EPYC).", "Our DFT code, HSE06 single point, 3 runs (spin-polarised, cell with vacuum): from 50 min (80 atoms, 4 k-points) to 2.1 h (120 atoms, 4 k-points) on 32 vCPUs (AMD EPYC), summing to 4.5 h.", "Our DFT code, r²SCAN single point, with its SCF unconverged (120 atoms, 9 k-points, spin-polarised, cell with vacuum): 30 min on 16 vCPUs (AMD EPYC).", "Our DFT code, r²SCAN single point (120 atoms, 9 k-points, spin-polarised, cell with vacuum): 58 min on 32 vCPUs (AMD EPYC).", "Together these used 244 vCPU-hours.", "These runs were for 6 cuts of its faces together."]}}